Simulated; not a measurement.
{"formula": "Ti12PtAl3", "space_group": "P4/mmm", "property": "Bader charges", "method": {"name": "r²SCAN, with Bader's analysis of the density", "program": "our DFT code", "known_error": "In our tests on over 100 crystals, our DFT code's and VASP's mean charges of an element differed by 0.01 e in the median, and by about 0.3 e at most, in perchlorates, where our DFT code's match a calculation with all the electrons."}, "notes": ["Sites are numbered by element in the order of the structure's list, and are given only where an element's atoms differ by 0.05 e or more.", "A Bader charge is not an oxidation state: in a salt it's usually smaller, and in an alloy it also counts how the atoms share the space.", "Our own script averages the atoms' charges, and gives any maximum of the density on a bond between two like atoms of a non-metal or metalloid to those atoms.", "Electrons between the atoms, as in an electride, count as an atom's unless the density has a maximum there.", "The values leave out spin–orbit coupling."], "caution": "The crystal's structure or ground state is in some doubt; see the notes after the results.", "values": {"mean_charges_e": {"Ti": 0.57, "Pt": -2.73, "Al": -1.38}, "charges_of_unlike_sites_e": {"Ti1": 0.91, "Ti2": 0.45, "Ti3": 0.49, "Ti4": 0.68, "Ti5": 0.44}, "mean_basin_volumes_Å3": {"Ti": 14.0, "Pt": 28.3, "Al": 22.2}}, "structure": {"cell": {"a": 4.001, "c": 16.419}, "sites": [["Ti", "1a", 0, 0, 0], ["Ti", "1b", 0, 0, 0.5], ["Ti", "2g", 0, 0, 0.2484], ["Ti", "4i", 0, 0.5, 0.1253], ["Ti", "4i", 0, 0.5, 0.3758], ["Pt", "1c", 0.5, 0.5, 0], ["Al", "1d", 0.5, 0.5, 0.5], ["Al", "2h", 0.5, 0.5, 0.2489]], "relaxed_in": "r²SCAN", "starting_structure": "a calculated one from the Alexandria database"}, "ground_state": {"method": "r²SCAN", "program": "our DFT code", "energy_above_hull_meV_per_atom": 66, "magnetic_order": "antiferromagnetic", "kind_of_order_is_decided_in_this_method": false}, "notes_on_the_results": {"notes": ["The remaining notes are on the crystal's structure and ground state.", "The magnetic order is undecided, since the lowest states are too close to rank with confidence. DFT often gives a metal weak moments that the real one lacks, so this one's may not be real."]}, "run_times": {"this_property": ["Our DFT code, r²SCAN single point with Bader charges (16 atoms, 864 k-points, spin-polarised): 97 s on 16 vCPUs (AMD EPYC)."]}}